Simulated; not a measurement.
{"formula": "Sc4AuSnN2", "space_group": "P-6m2", "property": "Mössbauer parameters", "of": {"nucleus": "119Sn"}, "method": {"name": "r²SCAN", "program": "dft", "known_error": "In our tests its isomer shifts missed 27 measured ones by 0.12 mm/s on average, and its splittings were typically a quarter off, and too large for tin(II)."}, "notes": ["The parameters are for atoms at rest. Velocities are for the γ ray of 23.87 keV. The splitting has the sign of eQVzz, for the excited level's tabulated quadrupole moment Q of −132 mb (Stone, IAEA, INDC(NDS)-0833, 2021).", "The isomer shift is against CaSnO₃ or SnO₂, from the density at the nucleus by a straight line that is fitted to the measured shifts of 27 sites. How well it ranks similar crystals hasn't been tested.", "Spin–orbit coupling is left out, which can move the gradients at and beside Au and Sn. In our tests it moved some heavy elements' by next to nothing, and Bi's in Bi₂Se₃ by over half."], "values": {"sites": {"Sn": {"isomer_shift_mm_per_s": 2.14, "quadrupole_splitting_mm_per_s": 2.75, "Vzz_1e21_V_per_m2": -33.1, "asymmetry": 0, "Vzz_axis": "along c"}}}, "structure": {"cell": {"a": 3.276, "c": 14.092}, "sites": [["Sc", "2g", 0, 0, 0.327], ["Sc", "2h", "1/3", "2/3", 0.1541], ["Au", "1a", 0, 0, 0], ["Sn", "1d", "1/3", "2/3", 0.5], ["N", "2i", "2/3", "1/3", 0.2471]], "relaxed_in": "r²SCAN", "starting_structure": "a calculated one from the Open Quantum Materials Database"}, "ground_state": {"method": "r²SCAN", "program": "dft", "energy_above_hull_meV_per_atom": 123, "magnetic_order": "none"}, "notes_on_the_results": {"notes": ["By Löwdin's projections, Sn's valence shell holds 1.49 s and 2.99 p electrons, of which the p orbital along the axis of Vzz holds 1.32 electrons, and the two across it 0.84 each on average. These counts move charge from anions to cations, so they compare only between sites with like neighbours, and to about 0.03 electron. In our tests such counts followed large changes of a gradient, but not always those of about 10%. In a few test crystals an s electron was worth about +3.6 mm/s of shift, and a p electron −0.4."]}, "run_times": {"this_property": ["r²SCAN single point with electric field gradients (8 atoms, 3,750 k-points): 12 s on 16 vCPUs (AMD EPYC).", "r²SCAN single point with electric field gradients (8 atoms, 1,805 k-points): 43 s on 4 vCPUs (Intel Xeon).", "r²SCAN single point (8 atoms, 900 k-points): 43 s on 4 vCPUs (Intel Xeon).", "Together these used 8.9 vCPU-minutes."]}}